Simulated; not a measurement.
{"material": "amorphous SiO₂/largely crystalline HfO₂ with an oxide layer of 50% Ca and 50% Mg", "family": "dipole layers between amorphous silica and largely crystalline hafnia", "design": {"dopant": "Mg", "codopant": "Ca", "share": 50}, "added_cations_1e14_per_cm2": {"Ca": 3.63, "Mg": 3.63}, "method": "Learned potentials made this structure. NEP89 quenched the two films, and PET-MAD relaxed them, and then, with every mass set to 25 u, melted the middle of the stack at 5000 K, held it at 3200 K for 4.5 ps, cooled it to 1400 K in 9 ps and then to 100 K, and relaxed it. r²SCAN at 500 eV (PAW, Γ point, dipole correction) then relaxed it for up to 12 steps, towards 0.12 eV/Å. Atoms tagged 0 stayed where the potentials put them, and those tagged 2 moved as one body. The undoped stacks' and crystalline oxides' values were calculated beforehand in the DFT code, with the same PAW files. A threshold shift is the vacuum step of a blank, which is the same stack with a layer of HfO₂, less this stack's.", "check_against_measurements": "This method missed its check: for six elements, differences between mean shifts were 0.32 V off, where 0.25 was allowed and predicting no change gives 0.44. That supports a large change's direction, and not its size. The other quantities are unchecked. No measured shift was compared for Ca.", "limits": "There is no silicon channel, gate metal or fixed charge, and the layer was put at the interface by hand. The potentials have no explicit long-range electrostatics. PET-MAD's energies favour large dipoles more than r²SCAN's do, so it probably exaggerates differences between layers. The slab's free faces can set its gap. The melt's height is fixed by an assumed volume for each oxide, which the added thickness mostly repeats.", "note": "This is one small glass. Its step scatters from glass to glass by 0.6 to 1.2 V, depending on the layer, so only the mean of many is a prediction. A state's shares are as the DFT code divides it among the atoms, and another division would give other shares.", "zero_of_the_shifts": "The blank only adds HfO₂ to HfO₂, which should shift nothing, yet its vacuum step lies 0.26 ± 0.05 V from that of the stack with no layer, for an unknown cause. So the zero of these shifts is unsure by about that much, and those from the blank were mostly more negative than the measured ones.", "threshold_shift_of_all_cells_V": {"mean": -0.598, "standard_error": 0.076, "cells": 128, "mean_from_the_stack_with_no_layer": -0.333}, "r2SCAN": {"vacuum_step_hafnia_less_silica_eV": -0.394, "slab_gap_eV": 4.075, "highest_filled_state_shares": {"O": 0.96, "Si": 0.0, "Hf": 0.04, "Mg": 0.0, "Ca": 0.0}, "lowest_empty_state_shares": {"O": 0.54, "Si": 0.06, "Hf": 0.33, "Mg": 0.03, "Ca": 0.04}, "threshold_shift_V": -0.38, "largest_force_left_eV_per_angstrom": 0.112, "dopants": {"Ca": {"effective_coordination_number": 5.57, "oxygen_bond_angstrom": 2.385, "share_of_its_oxygens_on_Si": 0.53, "share_of_its_oxygens_on_Hf": 0.63}, "Mg": {"effective_coordination_number": 4.13, "oxygen_bond_angstrom": 1.998, "share_of_its_oxygens_on_Si": 0.67, "share_of_its_oxygens_on_Hf": 0.47}}, "Si_O_Si_bridges": 40, "oxygens_on_one_Si": 16, "O_O_bonds": 0}, "structure_from_the_learned_potentials": {"cell_angstrom": [10.5, 10.5, 28.0], "elements": "O O O O O O Si O O O O Si O Si O O O O O O Si Si O O O Si O O Si Si O O Si O O O Si Si O O O Si O Si O Si O O O O O Si Si Si O O Si Si O Si O Si O Si O O O Si O O O Si O O O Hf O O O Hf Hf Hf O O O Hf Hf O O O O O O O O O O O Hf O O Hf O Hf O Hf O O Hf Hf O O Hf O O Hf Hf Hf O O O O O Hf Hf Hf O O O O O O Hf O O O Hf Hf O O Hf Hf O O Mg O O Ca O O Ca Ca Ca O O Mg O Mg O Mg", "tags": "1000110101101101010001000110101111010011010010111001100011011011001000101211222212112122121222211111122121122121211221122221211112122112111222121111111111111111", "positions_angstrom": [[10.079, 5.28, 12.471], [0.661, 9.747, 8.012], [6.392, 0.08, 5.747], [7.056, 6.276, 7.636], [1.818, 7.761, 12.784], [6.606, 4.315, 9.474], [3.548, 4.322, 8.258], [7.943, 5.492, 14.539], [1.014, 5.761, 5.389], [7.903, 10.244, 10.399], [4.946, 8.939, 12.495], [2.032, 4.522, 5.688], [4.661, 6.5, 11.685], [7.506, 8.937, 9.502], [0.21, 8.219, 5.894], [8.709, 1.988, 9.243], [8.786, 9.761, 6.736], [3.592, 5.418, 9.44], [6.623, 9.384, 8.161], [3.448, 2.837, 8.906], [7.683, 5.137, 8.567], [7.779, 1.558, 15.873], [4.848, 4.446, 7.289], [6.923, 8.059, 5.811], [3.56, 4.6, 5.036], [9.85, 6.809, 9.208], [4.808, 3.984, 11.339], [0.083, 6.417, 7.8], [1.521, 10.302, 9.323], [8.781, 2.547, 7.761], [6.494, 8.022, 10.37], [2.31, 5.054, 11.72], [4.627, 5.944, 16.077], [0.262, 0.047, 15.392], [0.452, 0.403, 5.633], [0.384, 3.67, 10.572], [10.4, 6.648, 6.19], [6.131, 1.59, 6.314], [0.521, 6.461, 10.3], [9.792, 8.482, 12.079], [1.228, 3.154, 5.239], [0.633, 5.14, 11.256], [7.602, 1.926, 6.873], [0.953, 1.858, 6.2], [8.957, 8.191, 9.169], [5.069, 4.354, 5.682], [8.71, 5.74, 9.643], [6.683, 2.015, 10.86], [7.299, 4.155, 12.122], [2.431, 1.623, 6.809], [10.278, 2.245, 7.254], [0.424, 2.161, 11.269], [8.126, 1.324, 10.573], [3.51, 1.493, 8.001], [5.62, 2.829, 5.362], [5.017, 1.381, 7.467], [5.814, 7.794, 11.838], [6.388, 3.622, 10.932], [8.871, 6.285, 5.704], [3.824, 5.274, 11.022], [0.927, 1.131, 10.095], [7.275, 6.494, 6.045], [6.966, 7.249, 12.841], [0.904, 8.789, 11.945], [2.263, 4.556, 7.3], [8.531, 4.134, 7.629], [9.326, 1.672, 11.684], [10.399, 9.663, 6.566], [6.222, 5.468, 5.29], [3.064, 0.186, 8.81], [1.48, 9.122, 10.436], [7.186, 9.444, 6.626], [9.786, 9.098, 17.985], [4.027, 10.245, 22.952], [4.58, 6.641, 14.616], [9.403, 7.249, 18.454], [9.263, 2.598, 20.95], [7.523, 7.805, 22.906], [7.529, 10.248, 22.955], [5.774, 3.846, 22.534], [3.542, 9.724, 16.889], [7.526, 1.188, 21.43], [8.363, 6.518, 16.901], [6.344, 1.83, 16.664], [4.025, 2.552, 22.902], [0.143, 0.215, 17.388], [4.029, 6.432, 21.429], [9.276, 0.068, 21.141], [8.932, 1.397, 17.089], [4.024, 4.995, 22.96], [0.457, 6.516, 19.438], [2.269, 2.592, 20.949], [0.529, 4.992, 22.964], [9.271, 7.846, 20.949], [5.778, 0.069, 21.137], [5.604, 4.571, 15.882], [0.842, 10.196, 12.818], [7.276, 3.803, 18.361], [2.475, 2.411, 18.611], [9.602, 3.974, 17.229], [2.124, 0.469, 17.683], [5.779, 9.097, 22.527], [5.772, 2.596, 20.946], [5.833, 2.312, 18.761], [7.524, 4.997, 22.964], [9.0, 2.705, 18.807], [4.104, 1.324, 19.348], [0.519, 2.55, 22.905], [9.273, 3.847, 22.539], [5.693, 7.671, 18.819], [5.778, 5.316, 21.145], [1.094, 4.967, 14.724], [7.526, 6.435, 21.434], [4.146, 6.509, 19.306], [4.023, 0.854, 15.674], [2.28, 9.094, 22.527], [0.53, 6.429, 21.432], [9.581, 9.916, 13.892], [3.858, 3.446, 14.107], [2.285, 7.841, 20.942], [7.519, 2.554, 22.907], [4.033, 7.803, 22.9], [9.278, 5.32, 21.152], [2.252, 6.496, 18.501], [4.026, 1.183, 21.427], [0.98, 4.477, 16.601], [1.773, 4.304, 18.539], [7.526, 6.946, 19.288], [0.341, 1.687, 18.984], [0.535, 7.8, 22.899], [9.348, 8.142, 14.59], [2.278, 5.314, 21.142], [9.277, 9.099, 22.532], [2.494, 8.274, 17.775], [0.596, 6.426, 17.064], [0.527, 10.241, 22.958], [7.775, 4.709, 16.407], [4.252, 2.771, 15.895], [5.248, 9.346, 17.911], [2.274, 0.066, 21.138], [0.525, 1.182, 21.432], [2.275, 3.846, 22.535], [2.893, 9.01, 15.128], [5.779, 7.845, 20.942], [2.121, 3.946, 13.457], [5.656, 6.84, 16.956], [2.193, 2.777, 16.437], [1.139, 7.352, 15.095], [3.16, 5.674, 16.683], [7.573, 1.37, 19.324], [5.742, 5.015, 13.519], [7.17, 7.677, 15.219], [2.245, 0.704, 14.214], [4.283, 3.284, 17.9], [7.964, 0.305, 14.841], [8.924, 6.889, 12.94], [1.24, 2.358, 12.65], [3.62, 8.069, 13.566], [8.117, 2.961, 15.09], [8.75, 4.035, 13.423]]}, "structure_after_r2SCAN": {"cell_angstrom": [10.5, 10.5, 28.0], "elements": "O O O O O O Si O O O O Si O Si O O O O O O Si Si O O O Si O O Si Si O O Si O O O Si Si O O O Si O Si O Si O O O O O Si Si Si O O Si Si O Si O Si O Si O O O Si O O O Si O O O Hf O O O Hf Hf Hf O O O Hf Hf O O O O O O O O O O O Hf O O Hf O Hf O Hf O O Hf Hf O O Hf O O Hf Hf Hf O O O O O Hf Hf Hf O O O O O O Hf O O O Hf Hf O O Hf Hf O O Mg O O Ca O O Ca Ca Ca O O Mg O Mg O Mg", "tags": "1000110101101101010001000110101111010011010010111001100011011011001000101211222212112122121222211111122121122121211221122221211112122112111222121111111111111111", "positions_angstrom": [[10.136, 5.235, 12.425], [0.661, 9.747, 8.012], [6.392, 0.08, 5.747], [7.056, 6.276, 7.636], [1.914, 7.735, 12.728], [6.608, 4.287, 9.44], [3.548, 4.322, 8.258], [8.036, 5.486, 14.438], [1.014, 5.761, 5.389], [7.938, 10.229, 10.378], [5.008, 8.943, 12.386], [2.032, 4.522, 5.688], [4.744, 6.464, 11.65], [7.536, 8.925, 9.481], [0.21, 8.219, 5.894], [8.723, 1.988, 9.24], [8.786, 9.761, 6.736], [3.618, 5.431, 9.419], [6.623, 9.384, 8.161], [3.448, 2.837, 8.906], [7.683, 5.137, 8.567], [7.895, 1.554, 15.778], [4.848, 4.446, 7.289], [6.923, 8.059, 5.811], [3.56, 4.6, 5.036], [9.86, 6.799, 9.208], [4.826, 3.951, 11.29], [0.083, 6.417, 7.8], [1.535, 10.28, 9.312], [8.781, 2.547, 7.761], [6.552, 7.968, 10.316], [2.356, 5.037, 11.673], [4.745, 5.966, 16.008], [0.358, 0.052, 15.306], [0.452, 0.403, 5.633], [0.431, 3.642, 10.52], [10.4, 6.648, 6.19], [6.131, 1.59, 6.314], [0.549, 6.429, 10.268], [9.875, 8.438, 12.029], [1.228, 3.154, 5.239], [0.684, 5.108, 11.215], [7.602, 1.926, 6.873], [0.953, 1.858, 6.2], [8.986, 8.19, 9.133], [5.069, 4.354, 5.682], [8.707, 5.746, 9.643], [6.694, 1.983, 10.842], [7.337, 4.14, 12.054], [2.431, 1.623, 6.809], [10.278, 2.245, 7.254], [0.451, 2.147, 11.242], [8.146, 1.31, 10.563], [3.51, 1.493, 8.001], [5.62, 2.829, 5.362], [5.017, 1.381, 7.467], [5.884, 7.775, 11.792], [6.4, 3.591, 10.896], [8.871, 6.285, 5.704], [3.87, 5.262, 10.996], [0.93, 1.097, 10.085], [7.275, 6.494, 6.045], [7.041, 7.261, 12.796], [0.983, 8.752, 11.901], [2.263, 4.556, 7.3], [8.531, 4.134, 7.629], [9.353, 1.662, 11.665], [10.399, 9.663, 6.566], [6.222, 5.468, 5.29], [3.064, 0.186, 8.81], [1.54, 9.076, 10.387], [7.186, 9.444, 6.626], [9.936, 9.082, 17.832], [4.163, 10.291, 22.854], [4.69, 6.678, 14.554], [9.54, 7.247, 18.332], [9.399, 2.644, 20.852], [7.659, 7.851, 22.808], [7.665, 10.293, 22.856], [5.91, 3.892, 22.436], [3.661, 9.744, 16.8], [7.662, 1.233, 21.331], [8.483, 6.502, 16.792], [6.466, 1.848, 16.559], [4.161, 2.598, 22.803], [0.257, 0.232, 17.292], [4.165, 6.478, 21.33], [9.412, 0.114, 21.042], [9.046, 1.397, 16.99], [4.16, 5.041, 22.862], [0.592, 6.562, 19.345], [2.405, 2.638, 20.851], [0.666, 5.038, 22.866], [9.407, 7.892, 20.851], [5.914, 0.115, 21.039], [5.713, 4.592, 15.797], [0.931, 10.169, 12.751], [7.401, 3.817, 18.258], [2.598, 2.429, 18.52], [9.722, 3.974, 17.12], [2.241, 0.491, 17.57], [5.915, 9.143, 22.428], [5.908, 2.641, 20.848], [5.957, 2.329, 18.658], [7.66, 5.043, 22.866], [9.126, 2.72, 18.708], [4.23, 1.348, 19.248], [0.656, 2.596, 22.807], [9.409, 3.893, 22.441], [5.832, 7.713, 18.729], [5.914, 5.362, 21.046], [1.222, 5.02, 14.648], [7.662, 6.481, 21.336], [4.282, 6.557, 19.219], [4.146, 0.869, 15.579], [2.416, 9.14, 22.429], [0.666, 6.475, 21.334], [9.667, 9.897, 13.821], [3.963, 3.478, 14.014], [2.421, 7.887, 20.844], [7.655, 2.6, 22.809], [4.169, 7.849, 22.802], [9.414, 5.366, 21.054], [2.394, 6.515, 18.429], [4.162, 1.229, 21.329], [1.101, 4.495, 16.508], [1.904, 4.323, 18.438], [7.663, 6.989, 19.178], [0.457, 1.702, 18.883], [0.671, 7.846, 22.8], [9.448, 8.139, 14.545], [2.414, 5.36, 21.044], [9.413, 9.144, 22.434], [2.601, 8.282, 17.65], [0.701, 6.427, 16.988], [0.664, 10.287, 22.859], [7.893, 4.699, 16.313], [4.366, 2.786, 15.792], [5.391, 9.377, 17.791], [2.41, 0.112, 21.04], [0.661, 1.228, 21.333], [2.412, 3.892, 22.436], [2.994, 9.049, 15.041], [5.915, 7.89, 20.844], [2.201, 3.938, 13.412], [5.772, 6.861, 16.884], [2.304, 2.795, 16.318], [1.254, 7.393, 15.064], [3.28, 5.69, 16.615], [7.697, 1.4, 19.226], [5.829, 5.036, 13.457], [7.268, 7.688, 15.172], [2.325, 0.706, 14.162], [4.401, 3.294, 17.792], [8.054, 0.291, 14.755], [8.997, 6.846, 12.93], [1.27, 2.361, 12.617], [3.713, 8.087, 13.501], [8.241, 2.946, 14.987], [8.803, 3.999, 13.334]]}, "run_times": ["melt and quench of 2 cells with the learned potential PET-MAD, 64 runs (160 atoms): 2,110 to 10,808 s each on 4 vCPUs (AMD EPYC, Intel Xeon).", "r²SCAN relaxation, 128 runs (160 atoms): 82 to 822 s each on 16 vCPUs (AMD EPYC, Intel Xeon).", "HSE06 single point, 4 runs (160 atoms): 378 to 899 s each on 16 vCPUs (AMD EPYC, Intel Xeon)."]}